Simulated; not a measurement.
{"formula": "GaPSe4", "space_group": "I-4", "property": "lattice thermal conductivity", "of": {"temperature_K": 300}, "method": {"name": "the phonons' Boltzmann equation with three-phonon, four-phonon and isotope scattering, and wave-like tunnelling between branches, on forces from r²SCAN+rVV10", "program": "The DFT code, phono3py 4.13 and FourPhonon 1.3, with our own scripts for the force constants", "known_error": "In our test of r²SCAN near 300 K on 44 crystals that are bonded in three dimensions, it lay typically 13% above single crystals' measured values and 50% above polycrystals', and one in ten was off by a factor of 2."}, "notes": ["The crystal is taken as perfectly ordered, and any mixing of its elements on one kind of site, as in a solid solution, would usually lower the conductivity, and greatly if their masses differ widely.", "The conductivity is a mean over directions, for the perfect lattice as it is at 0 K, whether or not that survives to this temperature.", "The force constants were fitted to the forces in 244 randomly displaced supercells, with Born charges found by perturbation theory with r²SCAN.", "The strongest bonds set the cubic forces' share, which says little of a loosely held atom.", "The carriers' medians are weighted by the heat that each mode carries, and that of the free path needn't be the product of the other two. These medians follow whichever modes still carry the heat, so more scattering can raise them.", "Branches are counted from the lowest at each wavevector.", "The phonons' mesh has 2,366 wavevectors, and a listed mode's share of the heat is that of all its equivalent wavevectors together. The modes nearest Γ also stand for the longer waves that the mesh misses, so their shares, and those of the lowest frequencies, depend on the mesh.", "Tunnelling between branches is in the conductivity, and is left out of the shares of the heat and of the medians.", "The grains' walls are taken to scatter every phonon. The values by axis within one grain include tunnelling.", "Wavevectors q are in the reciprocal axes of the conventional cell.", "The remaining notes are on the crystal's structure and ground state.", "The gap in r²SCAN+rVV10 is typically 20 to 30% too narrow, by our tests."], "structure": {"cell": {"a": 5.757, "c": 9.322}, "sites": [["Ga", "2a", 0, 0, 0], ["P", "2c", 0, 0.5, 0.25], ["Se", "8g", 0.2216, 0.2583, 0.3746]], "relaxed_in": "r²SCAN+rVV10", "starting_structure": "a calculated one from the Open Quantum Materials Database"}, "values": {"conductivity_W_per_m_K": 3.5, "conductivity_by_axis_W_per_m_K": {"a": 3.0, "b": 3.0, "c": 4.6}, "isotopically_pure_conductivity_W_per_m_K": 3.6, "conductivity_in_100_nm_grains_W_per_m_K": 2.3, "conductivity_by_axis_within_one_100_nm_grain_W_per_m_K": {"a": 2.0, "b": 2.0, "c": 2.9}, "frequency_below_which_heat_is_carried_in_100_nm_grains_cm-1": {"50%": 45, "90%": 104}, "percent_of_heat_by_the_lowest_three_branches_in_100_nm_grains": 75, "lattice_thermal_diffusivity_mm2_per_s": 2.4, "isochoric_heat_capacity_MJ_per_m3_K": 1.47, "heat_carriers": {"median_free_path_nm": 39, "median_speed_km_per_s": 1.8, "median_lifetime_ps": 19, "percent_of_heat_capacity_that_carries_half_the_heat": 1.7}, "frequency_below_which_heat_is_carried_cm-1": {"50%": 38, "90%": 85}, "percent_of_heat_by_frequency_cm-1": {"0 to 20": 21, "20 to 40": 34, "40 to 60": 26, "60 to 80": 9, "80 to 100": 3, "100 to 120": 2, "over 120": 5}, "percent_of_heat_by_branch": {"1": 37, "2": 23, "3": 23, "4": 3, "5": 4, "6": 3, "7 to 18": 7}, "modes_that_carry_the_most_heat": [{"branch": 3, "at": "q = (0, 0, 1/7)", "equivalent_wavevectors": 2, "frequency_cm-1": 16, "speed_km_per_s": 3.1, "lifetime_ps": 200, "percent_of_heat": 2.7}, {"branch": 3, "at": "q = (1/13, 0, 1/7)", "equivalent_wavevectors": 8, "frequency_cm-1": 26, "speed_km_per_s": 3.6, "lifetime_ps": 35, "percent_of_heat": 1.9}, {"branch": 1, "at": "q = (1/13, 0, 1/7)", "equivalent_wavevectors": 8, "frequency_cm-1": 10, "speed_km_per_s": 1.6, "lifetime_ps": 180, "percent_of_heat": 1.9}, {"branch": 3, "at": "q = (1/13, 0, 0)", "equivalent_wavevectors": 4, "frequency_cm-1": 14, "speed_km_per_s": 3.2, "lifetime_ps": 83, "percent_of_heat": 1.9}, {"branch": 2, "at": "q = (1/13, 0, 0)", "equivalent_wavevectors": 4, "frequency_cm-1": 12, "speed_km_per_s": 2.5, "lifetime_ps": 100, "percent_of_heat": 1.5}, {"branch": 1, "at": "q = (1/13, 0, 2/7)", "equivalent_wavevectors": 8, "frequency_cm-1": 21, "speed_km_per_s": 2.7, "lifetime_ps": 58, "percent_of_heat": 1.3}, {"branch": 2, "at": "q = (1/13, 0, 1/7)", "equivalent_wavevectors": 8, "frequency_cm-1": 16, "speed_km_per_s": 2.4, "lifetime_ps": 53, "percent_of_heat": 1.3}, {"branch": 1, "at": "q = (1/13, 1/13, 2/7)", "equivalent_wavevectors": 8, "frequency_cm-1": 19, "speed_km_per_s": 2.3, "lifetime_ps": 70, "percent_of_heat": 1.2}], "heat_capacity_weighted_anharmonic_linewidth_percent_of_frequency": 0.93, "cubic_forces_at_classical_thermal_displacements_percent_of_harmonic": 16, "four_phonon_percent_of_heat_carrying_phonons_scattering": 11, "tunnelling_percent_of_conductivity": 1}, "ground_state": {"method": "r²SCAN+rVV10", "program": "dft", "energy_above_hull_meV_per_atom": 0, "magnetic_order": "none"}, "notes_on_the_results": {"notes": ["The conductivity would be 16% higher without four-phonon scattering, and 1% lower in the relaxation-time approximation.", "Our own correction for the longest sound waves, which phono3py's mesh samples poorly, gives 8% of the conductivity.", "By the fitted force constants, the lowest optical mode at Γ is 63 cm⁻¹, with 92% of its kinetic energy on Se; and the lowest mode of the waves that double the cell, at q = (1/2, 0, 1/2), is 39 cm⁻¹, with 74% of its kinetic energy on Se and 20% on Ga. Under 40 cm⁻¹ the fit can be off by tens of cm⁻¹, and can hide a weak instability. A mode can be low because its atoms are heavy, so these shares needn't show which atom is held most loosely.", "A separate calculation of its harmonic spectrum, by frozen waves, found no imaginary mode at its own wavevectors."]}, "run_times": {"this_property": ["Drawing of randomly displaced supercells: 2 s on 4 vCPUs (AMD EPYC).", "r²SCAN+rVV10 single point, 94 runs: from 6 s to 13 s (both of those: 30 atoms, 9 k-points) on 16 vCPUs (AMD EPYC), summing to 14 min.", "r²SCAN+rVV10 single point, 154 runs: from 12 s (18 atoms, 12 k-points) to 25 s (24 atoms, 12 k-points) on 4 vCPUs (AMD EPYC), summing to 47 min.", "r²SCAN DFPT permittivity and Born charges with their ground state (6 atoms, 5×5×5 k-mesh, further k-points of its own for the field's response): 9 s on 16 vCPUs (Intel Xeon).", "phono3py and FourPhonon, phonon Boltzmann transport with three-phonon scattering and randomly sampled four-phonon processes, after a fit of force constants to given forces (6 atoms, 2,366 three-phonon q-points): 5.3 min on 16 vCPUs (Intel Xeon).", "Together these used 8.3 vCPU-hours."]}}